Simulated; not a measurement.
{"formula": "ScSe2", "space_group": "C2/m", "property": "spin–orbit splittings at the band edges", "method": {"name": "r²SCAN with spin–orbit coupling", "program": "dft", "known_error": "In our tests on 11 semiconductors with no atom heavier than tellurium, r²SCAN's split-off energies were typically 5% under the measured ones (in Carrier and Wei, arXiv:cond-mat/0403409), while its gaps are usually too narrow, and its spin splittings have had only one test against measurement (Sakano et al., arXiv:1205.3005)."}, "notes": ["The bands, and so the gap, were made self-consistent with spin–orbit coupling, with no atom moved.", "The crystal has an inversion, which with time reversal keeps every level twofold, so no band's spins are split.", "Coordinates of k are in the reciprocal axes of the conventional cell."], "caution": "The crystal's structure or ground state is in some doubt; see the notes after the results.", "values": {"r²SCAN_gap_without_the_coupling_eV": 0.41, "r²SCAN_gap_with_the_coupling_eV": 0.39, "valence_top_at": "zone-boundary point k = (1, 0, 0)", "conduction_bottom_at": "near k = (0, 0.33, 0)", "valence_spin_splitting_meV": 0, "valence_spin_splitting_coefficient_α_eV_Å": 0, "conduction_spin_splitting_meV": 0, "conduction_spin_splitting_coefficient_α_eV_Å": 0}, "structure": {"cell": {"a": 14.258, "b": 3.891, "c": 5.368, "beta": 99.62}, "sites": [["Sc", "4i", 0.1761, 0, 0.2167], ["Se", "4i", 0.1872, 0, 0.7227], ["Se", "4i", 0.4589, 0, 0.7885]], "relaxed_in": "r²SCAN", "starting_structure": "a calculated one from the Alexandria database"}, "ground_state": {"method": "r²SCAN", "program": "dft", "energy_above_hull_meV_per_atom": 58, "magnetic_order": "none"}, "notes_on_the_results": {"notes": ["Without the coupling, neither edge is a threefold level that lies clear of the other bands, so no split-off energy is given.", "The remaining notes are on the crystal's structure and ground state.", "In r²SCAN, a gap as narrow as this crystal's is often half the real one, or less."]}, "run_times": {"this_property": ["r²SCAN+SOC single point with band energies (6 atoms, 135 k-points, with a search for the band edges over many further k-points): 43 s on 16 vCPUs (AMD EPYC)."]}}